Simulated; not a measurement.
{"formula": "La2MgNi4Si3", "space_group": "P-4m2", "property": "Bader charges", "method": {"name": "r²SCAN, with Bader's analysis of the density", "program": "our DFT code", "known_error": "In our tests on over 100 crystals, our DFT code's and VASP's mean charges of an element differed by 0.01 e in the median, and by about 0.3 e at most, in perchlorates, where our DFT code's match a calculation with all the electrons."}, "notes": ["Sites are numbered by element in the order of the structure's list, and are given only where an element's atoms differ by 0.05 e or more.", "A Bader charge is not an oxidation state: in a salt it's usually smaller, and in an alloy it also counts how the atoms share the space.", "Our own script averages the atoms' charges, and gives any maximum of the density on a bond between two like atoms of a non-metal or metalloid to those atoms.", "Electrons between the atoms, as in an electride, count as an atom's unless the density has a maximum there."], "structure": {"cell": {"a": 4.13, "c": 9.779}, "sites": [["La", "2g", 0, 0.5, 0.2581], ["Mg", "1a", 0, 0, 0], ["Ni", "1c", 0.5, 0.5, 0.5], ["Ni", "1d", 0, 0, 0.5], ["Ni", "2g", 0, 0.5, 0.8598], ["Si", "1b", 0.5, 0.5, 0], ["Si", "2g", 0, 0.5, 0.6178]], "relaxed_in": "r²SCAN", "starting_structure": "a calculated one from the Alexandria database"}, "values": {"mean_charges_e": {"La": 1.48, "Mg": 1.49, "Ni": -0.79, "Si": -0.42}, "charges_of_unlike_sites_e": {"Ni1": -0.5, "Ni2": -0.52, "Ni3": -1.08, "Si1": -0.83, "Si2": -0.22}, "mean_basin_volumes_Å3": {"La": 20.5, "Mg": 6.0, "Ni": 16.6, "Si": 17.8}}, "ground_state": {"method": "r²SCAN", "program": "our DFT code", "energy_above_hull_meV_per_atom": 29, "magnetic_order": "none"}, "run_times": {"this_property": ["Our DFT code, r²SCAN single point with Bader charges (10 atoms, 576 k-points): 54 s on 4 vCPUs (AMD EPYC)."]}}